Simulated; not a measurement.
{"formula": "SmRu2P2", "space_group": "I4/mmm", "property": "Bader charges", "method": {"name": "r²SCAN, with Bader's analysis of the density", "program": "our DFT code", "known_error": "In our tests on ten compounds of lanthanides with 4f in the core, our DFT code's charge on the lanthanide was 0.03 to 0.08 e higher than VASP's, and no other element's differed by more."}, "notes": ["A Bader charge is not an oxidation state: in a salt it's usually smaller, and in an alloy it also counts how the atoms share the space.", "Our own script averages the atoms' charges, and gives any maximum of the density on a bond between two like atoms of a non-metal or metalloid to those atoms.", "Electrons between the atoms, as in an electride, count as an atom's unless the density has a maximum there.", "The remaining notes are on the crystal's structure and ground state.", "Sm is calculated as trivalent, with its 4f electrons held in the core, so their moment and levels are left out. Its PAW file is pslibrary's, regenerated with an added f projector that was set by agreement with VASP."], "values": {"mean_charges_e": {"Sm": 1.62, "Ru": -0.28, "P": -0.53}, "mean_basin_volumes_Å3": {"Sm": 16.9, "Ru": 15.9, "P": 15.6}}, "structure": {"cell": {"a": 4.044, "c": 9.778}, "sites": [["Sm", "2a", 0, 0, 0], ["Ru", "4d", 0, 0.5, 0.25], ["P", "4e", 0, 0, 0.3708]], "relaxed_in": "r²SCAN", "starting_structure": "a calculated one from the Materials Project"}, "ground_state": {"method": "r²SCAN", "program": "our DFT code", "energy_above_hull_meV_per_atom": 0, "magnetic_order_without_4f_moments": "none"}, "run_times": {"this_property": ["Our DFT code, r²SCAN single point with Bader charges (5 atoms, 1,125 k-points): 14 s on 4 vCPUs (AMD EPYC)."]}}